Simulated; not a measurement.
{"formula": "CsSmGeS4", "space_group": "P2_12_12_1", "property": "Raman spectrum", "method": {"name": "harmonic modes at Γ, from force constants by displacements in r²SCAN+rVV10, and Born charges and Raman tensors by perturbation theory in r²SCAN, with Placzek's formula for a powder's areas at 532 nm and 300 K, off resonance", "program": "Our DFT code, with our own scripts for the modes, their symmetries and their areas", "known_error": "In our tests on 40 insulators, half of 110 measured Raman lines were met within 1.4%, and nine in ten within 7%; the line of largest area was the one that is measured strongest in 8 of 10 crystals (whose spectra we took from memory), and no efficiency was set against a measured one."}, "notes": ["Strongest means of largest area. Widths aren't calculated, and a narrow line may stand taller.", "Only a few kinds of bond are examined in naming a mode's motion, so it may also stretch others.", "Our tests of these vibrations against measurement had no crystal with a partly filled 4f shell in the core.", "Stability away from Γ wasn't calculated.", "The remaining notes are on the crystal's structure and ground state.", "Sm is calculated as trivalent, with its 4f electrons held in the core, so their moment and levels are left out. Its PAW file is pslibrary's, regenerated with an added f projector that was set by agreement with VASP.", "Sm's empty 4f level may really lie below the conduction band, and narrow the gap.", "The gap in r²SCAN+rVV10 is usually too narrow, unless a real 4f level lies inside it."], "caution": "Some of these results are doubtful; see the notes after them.", "values": {"lines_allowed_by_symmetry": 81, "strongest_line_cm-1": 378, "strongest_line_percent_of_area": 28, "strongest_line_efficiency_1e-9_per_cm_per_sr": 530, "total_efficiency_1e-9_per_cm_per_sr": 1900, "lines": [{"frequency_cm-1": 19, "symmetry": "B1", "area_percent_of_strongest": null, "kinetic_energy_and_motion": "Sm 44%, S 35%, Ge 20%; shifts GeS₄ groups"}, {"frequency_cm-1": 23, "symmetry": "A", "area_percent_of_strongest": null, "kinetic_energy_and_motion": "Sm 40%, S 30%, Ge 18%"}, {"frequency_cm-1": 31, "symmetry": "A", "area_percent_of_strongest": null, "kinetic_energy_and_motion": "Cs 98%"}, {"frequency_cm-1": 37, "symmetry": "B3", "area_percent_of_strongest": null, "kinetic_energy_and_motion": "Cs 70%, Sm 16%"}, {"frequency_cm-1": 39, "symmetry": "B2", "area_percent_of_strongest": null, "kinetic_energy_and_motion": "Cs 98%"}, {"frequency_cm-1": 40, "symmetry": "B1", "area_percent_of_strongest": null, "kinetic_energy_and_motion": "Cs 91%"}, {"frequency_cm-1": 41, "symmetry": "B1", "area_percent_of_strongest": null, "kinetic_energy_and_motion": "Cs 96%"}, {"frequency_cm-1": 48, "symmetry": "B3", "area_percent_of_strongest": null, "kinetic_energy_and_motion": "Sm 42%, S 29%, Ge 15%"}, {"frequency_cm-1": 51, "symmetry": "B3", "area_percent_of_strongest": "<1", "kinetic_energy_and_motion": "Cs 80%"}, {"frequency_cm-1": 52, "symmetry": "B2", "area_percent_of_strongest": "<1", "kinetic_energy_and_motion": "Cs 65%, Sm 20%"}, {"frequency_cm-1": 54, "symmetry": "A", "area_percent_of_strongest": "<1", "kinetic_energy_and_motion": "Cs 80%"}, {"frequency_cm-1": 63, "symmetry": "A", "area_percent_of_strongest": 3, "kinetic_energy_and_motion": "Cs 88%"}, {"frequency_cm-1": 68, "symmetry": "B3", "area_percent_of_strongest": "<1", "kinetic_energy_and_motion": "Cs 94%"}, {"frequency_cm-1": 76, "symmetry": "B2", "area_percent_of_strongest": 2, "kinetic_energy_and_motion": "Sm 40%, Cs 23%, S 20%"}, {"frequency_cm-1": 78, "symmetry": "A", "area_percent_of_strongest": 1, "kinetic_energy_and_motion": "Sm 54%, S 23%, Ge 21%"}, {"frequency_cm-1": 82, "symmetry": "B3", "area_percent_of_strongest": "<1", "kinetic_energy_and_motion": "Sm 49%, Ge 30%, S 17%"}, {"frequency_cm-1": 82, "symmetry": "B2", "area_percent_of_strongest": "<1", "kinetic_energy_and_motion": "Cs 74%"}, {"frequency_cm-1": 82, "symmetry": "B1", "area_percent_of_strongest": 5, "kinetic_energy_and_motion": "Sm 47%, Ge 25%, S 15%"}, {"frequency_cm-1": 84, "symmetry": "B1", "area_percent_of_strongest": "<1", "kinetic_energy_and_motion": "Cs 62%, Sm 22%"}, {"frequency_cm-1": 84, "symmetry": "A", "area_percent_of_strongest": 1, "kinetic_energy_and_motion": "Sm 80%, S 15%"}, {"frequency_cm-1": 85, "symmetry": "B2", "area_percent_of_strongest": 1, "kinetic_energy_and_motion": "Sm 81%"}, {"frequency_cm-1": 97, "symmetry": "B2", "area_percent_of_strongest": "<1", "kinetic_energy_and_motion": "S 48%, Sm 30%, Ge 20%"}, {"frequency_cm-1": 98, "symmetry": "A", "area_percent_of_strongest": 8, "kinetic_energy_and_motion": "S 47%, Sm 30%, Ge 18%"}, {"frequency_cm-1": 107, "symmetry": "B1", "area_percent_of_strongest": "<1", "kinetic_energy_and_motion": "Sm 39%, S 31%, Ge 27%"}, {"frequency_cm-1": 108, "symmetry": "B3", "area_percent_of_strongest": "<1", "kinetic_energy_and_motion": "Sm 40%, S 29%, Ge 25%"}, {"frequency_cm-1": 111, "symmetry": "B2", "area_percent_of_strongest": 5, "kinetic_energy_and_motion": "Ge 54%, S 41%; shifts GeS₄ groups"}, {"frequency_cm-1": 114, "symmetry": "A", "area_percent_of_strongest": 17, "kinetic_energy_and_motion": "Ge 50%, S 39%; shifts GeS₄ groups"}, {"frequency_cm-1": 124, "symmetry": "B1", "area_percent_of_strongest": "<1", "kinetic_energy_and_motion": "Ge 42%, Sm 37%, S 19%"}, {"frequency_cm-1": 127, "symmetry": "B3", "area_percent_of_strongest": "<1", "kinetic_energy_and_motion": "Ge 45%, Sm 34%, S 20%"}, {"frequency_cm-1": 130, "symmetry": "A", "area_percent_of_strongest": 4, "kinetic_energy_and_motion": "S 79%; turns GeS₄ groups"}, {"frequency_cm-1": 130, "symmetry": "B2", "area_percent_of_strongest": 1, "kinetic_energy_and_motion": "S 79%; turns GeS₄ groups"}, {"frequency_cm-1": 140, "symmetry": "A", "area_percent_of_strongest": 5, "kinetic_energy_and_motion": "S 47%, Sm 39%"}, {"frequency_cm-1": 140, "symmetry": "B2", "area_percent_of_strongest": "<1", "kinetic_energy_and_motion": "S 47%, Sm 39%"}, {"frequency_cm-1": 141, "symmetry": "B3", "area_percent_of_strongest": 4, "kinetic_energy_and_motion": "S 64%, Sm 22%"}, {"frequency_cm-1": 141, "symmetry": "B1", "area_percent_of_strongest": 1, "kinetic_energy_and_motion": "S 58%, Sm 27%"}, {"frequency_cm-1": 145, "symmetry": "B3", "area_percent_of_strongest": 1, "kinetic_energy_and_motion": "S 55%, Sm 28%, Ge 16%"}, {"frequency_cm-1": 145, "symmetry": "B1", "area_percent_of_strongest": 1, "kinetic_energy_and_motion": "S 60%, Sm 25%"}, {"frequency_cm-1": 153, "symmetry": "B3", "area_percent_of_strongest": "<1", "kinetic_energy_and_motion": "S 97%; turns GeS₄ groups"}, {"frequency_cm-1": 154, "symmetry": "B1", "area_percent_of_strongest": "<1", "kinetic_energy_and_motion": "S 97%; turns GeS₄ groups"}, {"frequency_cm-1": 155, "symmetry": "B2", "area_percent_of_strongest": "<1", "kinetic_energy_and_motion": "S 67%, Ge 19%"}, {"frequency_cm-1": 155, "symmetry": "A", "area_percent_of_strongest": "<1", "kinetic_energy_and_motion": "S 67%, Ge 19%"}, {"frequency_cm-1": 174, "symmetry": "A", "area_percent_of_strongest": 4, "kinetic_energy_and_motion": "S 86%; turns GeS₄ groups"}, {"frequency_cm-1": 175, "symmetry": "B2", "area_percent_of_strongest": 2, "kinetic_energy_and_motion": "S 87%; turns GeS₄ groups"}, {"frequency_cm-1": 184, "symmetry": "B3", "area_percent_of_strongest": "<1", "kinetic_energy_and_motion": "S 98%; turns GeS₄ groups"}, {"frequency_cm-1": 185, "symmetry": "B1", "area_percent_of_strongest": "<1", "kinetic_energy_and_motion": "S 98%; turns GeS₄ groups"}, {"frequency_cm-1": 195, "symmetry": "A", "area_percent_of_strongest": 2, "kinetic_energy_and_motion": "S 90%; bends GeS₄ groups"}, {"frequency_cm-1": 195, "symmetry": "B2", "area_percent_of_strongest": 3, "kinetic_energy_and_motion": "S 89%; bends GeS₄ groups"}, {"frequency_cm-1": 199, "symmetry": "A", "area_percent_of_strongest": 3, "kinetic_energy_and_motion": "S 89%; bends GeS₄ groups"}, {"frequency_cm-1": 200, "symmetry": "B2", "area_percent_of_strongest": 1, "kinetic_energy_and_motion": "S 90%; bends GeS₄ groups"}, {"frequency_cm-1": 208, "symmetry": "B1", "area_percent_of_strongest": 1, "kinetic_energy_and_motion": "S 91%; bends GeS₄ groups"}, {"frequency_cm-1": 208, "symmetry": "B3", "area_percent_of_strongest": 3, "kinetic_energy_and_motion": "S 91%; bends GeS₄ groups"}, {"frequency_cm-1": 217, "symmetry": "B3", "area_percent_of_strongest": 6, "kinetic_energy_and_motion": "S 91%; bends GeS₄ groups"}, {"frequency_cm-1": 217, "symmetry": "B1", "area_percent_of_strongest": 3, "kinetic_energy_and_motion": "S 91%; bends GeS₄ groups"}, {"frequency_cm-1": 234, "symmetry": "B1", "area_percent_of_strongest": "<1", "kinetic_energy_and_motion": "S 80%; bends GeS₄ groups"}, {"frequency_cm-1": 234, "symmetry": "A", "area_percent_of_strongest": 39, "kinetic_energy_and_motion": "S 95%; bends GeS₄ groups"}, {"frequency_cm-1": 235, "symmetry": "B2", "area_percent_of_strongest": "<1", "kinetic_energy_and_motion": "S 95%; bends GeS₄ groups"}, {"frequency_cm-1": 236, "symmetry": "B3", "area_percent_of_strongest": "<1", "kinetic_energy_and_motion": "S 80%, Ge 16%; bends GeS₄ groups"}, {"frequency_cm-1": 242, "symmetry": "A", "area_percent_of_strongest": 13, "kinetic_energy_and_motion": "S 86%; bends GeS₄ groups"}, {"frequency_cm-1": 243, "symmetry": "B2", "area_percent_of_strongest": 2, "kinetic_energy_and_motion": "S 87%; bends GeS₄ groups"}, {"frequency_cm-1": 248, "symmetry": "B1", "area_percent_of_strongest": "<1", "kinetic_energy_and_motion": "S 85%; bends GeS₄ groups"}, {"frequency_cm-1": 254, "symmetry": "B3", "area_percent_of_strongest": "<1", "kinetic_energy_and_motion": "S 91%; bends GeS₄ groups"}, {"frequency_cm-1": 261, "symmetry": "A", "area_percent_of_strongest": 12, "kinetic_energy_and_motion": "S 90%; bends GeS₄ groups"}, {"frequency_cm-1": 263, "symmetry": "B2", "area_percent_of_strongest": 1, "kinetic_energy_and_motion": "S 89%; bends GeS₄ groups"}, {"frequency_cm-1": 274, "symmetry": "B1", "area_percent_of_strongest": "<1", "kinetic_energy_and_motion": "S 92%; bends GeS₄ groups"}, {"frequency_cm-1": 278, "symmetry": "B3", "area_percent_of_strongest": "<1", "kinetic_energy_and_motion": "S 89%; bends GeS₄ groups"}, {"frequency_cm-1": 375, "symmetry": "A", "area_percent_of_strongest": 63, "kinetic_energy_and_motion": "S 82%, Ge 18%; stretches Ge–S"}, {"frequency_cm-1": 376, "symmetry": "B2", "area_percent_of_strongest": "<1", "kinetic_energy_and_motion": "S 82%, Ge 18%; stretches Ge–S"}, {"frequency_cm-1": 377, "symmetry": "B1", "area_percent_of_strongest": 1, "kinetic_energy_and_motion": "S 72%, Ge 28%; stretches Ge–S antisymmetrically"}, {"frequency_cm-1": 378, "symmetry": "B3", "area_percent_of_strongest": "<1", "kinetic_energy_and_motion": "S 75%, Ge 24%; stretches Ge–S antisymmetrically"}, {"frequency_cm-1": 378, "symmetry": "A", "area_percent_of_strongest": 100, "kinetic_energy_and_motion": "S 86%; stretches Ge–S"}, {"frequency_cm-1": 378, "symmetry": "B2", "area_percent_of_strongest": "<1", "kinetic_energy_and_motion": "S 86%; stretches Ge–S"}, {"frequency_cm-1": 380, "symmetry": "B1", "area_percent_of_strongest": "<1", "kinetic_energy_and_motion": "S 96%; stretches Ge–S"}, {"frequency_cm-1": 381, "symmetry": "B3", "area_percent_of_strongest": "<1", "kinetic_energy_and_motion": "S 92%; stretches Ge–S"}, {"frequency_cm-1": 401, "symmetry": "A", "area_percent_of_strongest": 7, "kinetic_energy_and_motion": "S 67%, Ge 32%; stretches Ge–S antisymmetrically"}, {"frequency_cm-1": 401, "symmetry": "B2", "area_percent_of_strongest": "<1", "kinetic_energy_and_motion": "S 67%, Ge 32%; stretches Ge–S antisymmetrically"}, {"frequency_cm-1": 409, "symmetry": "B1", "area_percent_of_strongest": "<1", "kinetic_energy_and_motion": "S 68%, Ge 31%; stretches Ge–S antisymmetrically"}, {"frequency_cm-1": 412, "symmetry": "B3", "area_percent_of_strongest": "<1", "kinetic_energy_and_motion": "S 68%, Ge 32%; stretches Ge–S antisymmetrically"}, {"frequency_cm-1": 418, "symmetry": "A", "area_percent_of_strongest": 12, "kinetic_energy_and_motion": "S 64%, Ge 35%; stretches Ge–S antisymmetrically"}, {"frequency_cm-1": 418, "symmetry": "B1", "area_percent_of_strongest": "<1", "kinetic_energy_and_motion": "S 64%, Ge 36%; stretches Ge–S antisymmetrically"}, {"frequency_cm-1": 422, "symmetry": "B2", "area_percent_of_strongest": 2, "kinetic_energy_and_motion": "S 64%, Ge 35%; stretches Ge–S antisymmetrically"}, {"frequency_cm-1": 425, "symmetry": "B3", "area_percent_of_strongest": "<1", "kinetic_energy_and_motion": "S 65%, Ge 34%; stretches Ge–S antisymmetrically"}], "optical_modes_by_where_symmetry_allows_them": {"Raman": "21A", "Raman and infrared": "20B1 + 20B2 + 20B3"}, "mean_electronic_permittivity": 4.52}, "structure": {"cell": {"a": 6.478, "b": 6.766, "c": 17.681}, "sites": [["Cs", "4a", 0.0069, 0.0087, 0.0314], ["Sm", "4a", 0.2067, 0.0168, 0.7729], ["Ge", "4a", 0.2094, 0.5175, 0.1647], ["S", "4a", 0.0596, 0.0144, 0.4095], ["S", "4a", 0.0613, 0.2443, 0.6447], ["S", "4a", 0.0995, 0.7527, 0.6525], ["S", "4a", 0.106, 0.5763, 0.2818]], "relaxed_in": "r²SCAN+rVV10", "starting_structure": "a calculated one from the Materials Project"}, "ground_state": {"method": "r²SCAN+rVV10", "program": "our DFT code", "energy_above_hull_meV_per_atom": 0, "magnetic_order_without_4f_moments": "none"}, "notes_on_the_results": {"notes": ["Its lines under 50 cm⁻¹ aren't counted among the strongest, in the shares or in the efficiencies. They lie close to the laser's own line, and their areas go nearly as the inverse square of an unsure frequency. As calculated, and in percent of the strongest line above 50 cm⁻¹, those areas are under 1 at 19, under 1 at 23, 2 at 31, under 1 at 37, 2 at 39, under 1 at 40, under 1 at 41 and under 1 at 48 cm⁻¹.", "In the vibration at 378 cm⁻¹, with the largest move of an atom taken as 0.1 Å, the first-order changes of length include −0.01 to +0.13 Å for Ge–S (2.18 to 2.22 Å long, and changing most at 2.22), −0.01 to +0.03 Å for Sm–S (2.83 to 3.01 Å long, and changing most at 2.92) and −0.04 to +0.01 Å for Cs–S (3.41 to 3.84 Å long, and changing most at 3.54).", "For the three strongest lines above 50 cm⁻¹, the sites with at least 15% of the kinetic energy are: S2 (63%) in the A line at 378 cm⁻¹; S3 (57%), Ge (18%) and S4 (16%) in the A line at 375 cm⁻¹; S4 (46%) and S1 (26%) in the A line at 234 cm⁻¹. An element's sites are numbered in the structure's order.", "With a least direct gap of only 2.92 eV in r²SCAN+rVV10, the Raman strengths are rough, and in our test a gap of 1.2 eV gave ZnO the wrong strongest line. They grow fast as a gap narrows, so any error in the gap shows in them, and a laser of 2.33 eV that is near the real gap, or above it, gives other strengths, by resonance.", "The lowest frequency is too near zero to tell whether the crystal would distort, since for such a vibration a real one under 20 cm⁻¹ can't be told from an imaginary one.", "Polar modes are given at their transverse frequencies, with only the Raman area that is scattered within about 15 cm⁻¹ of those. Their longitudinal and oblique waves scatter at other frequencies, up to 435 cm⁻¹, and are left out of the lines, the total and the shares."]}, "run_times": {"this_property": ["Our DFT code, r²SCAN+rVV10 finite-difference Γ-point phonons with their ground state (28 atoms, 18 k-points): 70 min on 16 vCPUs (Intel Xeon).", "Our DFT code, r²SCAN DFPT permittivity and Born charges with their ground state (28 atoms, 18 k-points, 4×4×4 k-mesh for the field's response in a reduced basis): 12 min on 16 vCPUs (Intel Xeon).", "Our DFT code, r²SCAN DFPT Raman tensors and χ⁽²⁾ with their ground state (28 atoms, 32 k-points, 256-point k-mesh for the field's response in a reduced basis): 80 min on 32 vCPUs (Intel Xeon).", "Together these used 64 vCPU-hours."]}}